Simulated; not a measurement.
{"title": "Diffusion of Ge through hexagonal MoC, by C vacancies", "series": ["Ge in conducting carbides, on a non-metal's site", "Guests in hexagonal MoC, on the C site"], "method": "Plane-wave PAW DFT in our DFT code, in a neutral periodic cell of the ideal crystal, of fixed size, at 0 K, with no zero-point energy or spin–orbit coupling. The learned potential PET-OMat-S 1.0 proposed starting structures, and gives none of the values. r²SCAN relaxed them with quicker settings: a 2×2×2 k-mesh, a smearing of 0.2 eV, coarser grids, larger cores for a host's late metals, and plane waves that fade out around 390 eV. r²SCAN's energies are single points at those structures, on a 6×6×6 mesh (interpolated from a coarser one) with that cutoff at 450 eV and a search for lower electronic and magnetic states, and are extrapolated from a smearing of 0.1 eV to none. PBEsol, RPBE and optB86b-vdW gave single points on the coarse mesh, with spin only where r²SCAN has moments and with those structures stretched to each one's own lattice, and take r²SCAN's correction for the mesh.", "search": "The potential found 13 forms and tried 80 paths between them. r²SCAN then made 10 relaxations, screened the saddles that could matter by single points, and made 6 climbing-image elastic bands, from bent starts. No saddle's vibrations were calculated. The search allows one vacancy, within 5.1 Å of the guest, and at most one host atom on a wrong site, so it leaves out clusters of vacancies. This is diffusion through the perfect lattice, while in a real film grain boundaries are often much faster.", "definitions": "The migration barrier is the highest saddle of the lowest path found on which the guest can travel without end, over the defect's lowest form. The pair has to travel as a whole, so the vacancy must also get round the guest, or leave it and come back. A binding energy is positive where the two attract. The activation energies are the highest saddle over the lone guest on its site, with and without the cost of making the vacancy, and hold at low temperature while few guests are paired. But where a vacancy costs less than the binding energy, most guests on these sites are paired in equilibrium, so the one with equilibrium vacancies counts from the pair, and equals the migration barrier. Clusters aren't allowed for. A guest that prefers another sort of site has to pay that difference too. A removed host atom goes to a reservoir at either of two limits. Each is where the host meets that pure element (body-centred cubic Mo; diamond) or, if that comes first, where the other element's vacancies cost nothing. Each method has its own limits, which are named as in r²SCAN. These are outer bounds, which ignore antisites, the host's other compounds and any that the guest would form. A relaxation volume is by how much the defect would swell the crystal at a fixed shape (which the bulk modulus also assumes), and directions are on the conventional cell's three axes.", "known_errors": "Against measurements, the main method's activation energies with equilibrium vacancies, taken at a pure element's chemical potential or midway between the two and not at these records' narrower limits, were 51% off on average (2.25 eV, and at worst 101% too high, for Mo in MoSi₂) for 10 cases in TiC, ZrC, NbC, NiAl, MoSi₂, TiSi₂, CoSi₂ and TiN, and 9 were too high. That misses our mark for the values. The other functionals erred alike. The cell's size and the search's limits explain a part. The rest, which wasn't tested, is probably that real samples are off stoichiometry, and diffuse by clusters of defects or along boundaries. So diffusion in a real film may be many decades faster. The barrier wasn't checked apart from the other terms. In tests, a final mesh 1.6 times as dense moved 9 barriers by 0.01 eV on average (0.4% of their size, and 0.03 eV at most), and 21 vacancies' formation energies by 0.03 eV on average (1.4% of their size, and 0.13 eV at most). Cells of twice the size moved 14 barriers by 0.09 eV on average (3.0% of their size, and 0.39 eV at most), and 12 vacancies' formation energies by 0.07 eV on average (2.3% of their size, and 0.29 eV at most). VASP in our DFT code's place moved 7 barriers by 0.01 eV on average (0.3% of their size, and 0.02 eV at most), and 4 vacancies' formation energies by 0.01 eV on average (0.3% of their size, and 0.02 eV at most). The search can miss a lower path or form. Of 53 routes that a test searched again, twice as hard and with other potentials, 4 ended with a saddle or a resting form over 0.1 eV lower, and 2 with one that much higher, by up to 23% of the barrier. Binding energies are less sure in proportion. The denser mesh moved 7 of them by 0.03 eV on average (9% of their size, and 0.06 eV at most), and the larger cells moved 10 by 0.04 eV (10%, and 0.14 eV at most).", "host": {"name": "hexagonal MoC", "structure": "WC type", "space_group": "P-6m2 (187)", "r²SCAN lattice constants, Å": [2.912, 2.912, 2.817], "r²SCAN bulk modulus, GPa": 365, "supercell": "128 sites, at least 11.27 Å from their images", "formation energy, eV per atom": {"r²SCAN": -0.21, "PBEsol": -0.23, "RPBE": -0.18, "optB86b-vdW": -0.23}, "r²SCAN mean Bader charges, e": {"Mo": 1.34, "C": -1.34}, "r²SCAN chemical potentials, in eV from the pure elements'": {"Mo-rich": {"Mo": 0.0, "C": -0.43}, "C-rich": {"Mo": -0.43, "C": 0.0}}}, "values": {"migration barrier, eV": {"r²SCAN": 2.87, "PBEsol": 2.71, "RPBE": 2.58, "optB86b-vdW": 2.7}, "vacancy's formation energy, eV": {"against pure C": {"r²SCAN": 2.1, "PBEsol": 2.12, "RPBE": 1.87, "optB86b-vdW": 2.12}, "Mo-rich": {"r²SCAN": 1.68, "PBEsol": 1.67, "RPBE": 1.5, "optB86b-vdW": 1.67}, "C-rich": {"r²SCAN": 2.1, "PBEsol": 2.12, "RPBE": 1.87, "optB86b-vdW": 2.12}}, "activation energy with equilibrium vacancies, eV": {"Mo-rich": {"r²SCAN": 4.33, "PBEsol": 4.17, "RPBE": 3.88, "optB86b-vdW": 4.17}, "C-rich": {"r²SCAN": 4.76, "PBEsol": 4.62, "RPBE": 4.25, "optB86b-vdW": 4.62}}, "binding energy of the lowest pair, eV": {"r²SCAN": 0.22, "PBEsol": 0.21, "RPBE": 0.2, "optB86b-vdW": 0.21}, "activation energy at a fixed concentration of vacancies, eV": {"r²SCAN": 2.66, "PBEsol": 2.5, "RPBE": 2.37, "optB86b-vdW": 2.5}, "r²SCAN binding energy of a pair 5.04 Å apart, partly with the quicker settings, eV": 0.09, "the path's highest hop that moves the guest": {"in which": "the guest moves 2.78 Å", "its top over the lowest pair, eV": {"r²SCAN": 2.49, "PBEsol": 2.44, "RPBE": 2.32, "optB86b-vdW": 2.42}}, "directions": "That barrier is for travel within the (0 0 1) plane or any equivalent. A vacancy that goes further than 5.1 Å from the guest wasn't tried, and might open more directions at that barrier.", "migration barrier in all three dimensions (an upper bound), eV": {"r²SCAN": 5.0, "PBEsol": 5.26, "RPBE": 4.75, "optB86b-vdW": 5.06}, "agreement": "r²SCAN, PBEsol, RPBE and optB86b-vdW put the migration barrier from 2.58 to 2.87 eV, a spread of 10% of r²SCAN's value."}, "rates": {"about": "Each is log₁₀ of a rate in s⁻¹, as ν exp(−E/kT) with that functional's energy. ν is 11 THz, the frequency in a sine-shaped well of the limiting hop's r²SCAN height, length and mass. That leaves out the entropy and the number of equivalent hops, which can add two or more decades, and an error of 0.1 eV is 0.75 decades at 400 °C.", "one pair's passages over the highest saddle": {"100 °C": {"r²SCAN": -25.7, "PBEsol": -23.5, "RPBE": -21.7, "optB86b-vdW": -23.5}, "400 °C": {"r²SCAN": -8.5, "PBEsol": -7.2, "RPBE": -6.2, "optB86b-vdW": -7.2}, "800 °C": {"r²SCAN": -0.4, "PBEsol": 0.3, "RPBE": 1.0, "optB86b-vdW": 0.4}}}, "the lowest form, in r²SCAN": {"form": "The guest is on a site of C, 0.07 Å from its centre. Empty site: C (2.8 Å from the guest).", "guest's nearest atoms' distances, Å": {"Mo": [2.33, 2.33, 2.35, 2.35, 2.36, 2.36], "C": [2.83, 2.83, 2.85, 2.92, 2.94, 2.98, 3.0]}, "guest's Bader charge, e": -0.37, "guest's Bader volume, Å³": 12.7, "guest's moment, μB": 0.0, "relaxation volume, Å³": 11.0, "atoms around the guest (x y z from it, Å)": "Mo -0.01 -1.75 1.54; Mo -0.01 -1.75 -1.54; Mo 1.55 0.96 -1.48; Mo 1.55 0.96 1.48; Mo -1.56 0.97 1.48; Mo -1.56 0.97 -1.48; C -0.01 0.07 2.83; C -0.01 0.07 -2.83; C -1.42 -2.47 0.00; C 2.92 0.06 0.00; C -2.94 0.08 0.00; C 1.47 2.60 0.00; C -1.49 2.60 0.00"}, "the highest saddle, in r²SCAN": {"on a hop in which": "an atom of C moves 2.91 Å", "that atom's nearest atoms' distances, Å": {"Ge": [2.02], "Mo": [2.06, 2.06, 2.26, 2.26, 2.49, 2.49]}, "guest's nearest atoms' distances, Å": {"C": [2.02], "Mo": [2.3, 2.3, 2.37, 2.37, 2.39, 2.39]}, "guest's Bader charge, e": -0.07, "guest's Bader volume, Å³": 11.3, "guest's moment, μB": 0.0, "relaxation volume, Å³": 12.7, "atoms around the guest (x y z from it, Å)": "C 1.84 -0.82 0.00; Mo -1.48 0.90 1.50; Mo -1.48 0.90 -1.50; Mo 0.13 -1.83 1.50; Mo 0.13 -1.83 -1.50; Mo 1.66 0.86 -1.50; Mo 1.66 0.86 1.50; C 0.10 -0.01 2.83; C 0.10 -0.01 -2.83; C -2.85 0.01 0.00; C -1.30 -2.56 0.00; C -1.39 2.53 0.00; C 1.58 2.47 0.00"}, "path": {"about": "Energies here are r²SCAN's with the quicker settings, over form A, which is the lowest with the final ones. These hops can be repeated without end, and each round advances the guest by 2.52 Å along [1 -1 0] on average.", "forms": {"A": {"energy, eV": 0.0, "form": "The guest is on a site of C, 0.07 Å from its centre. Empty site: C (2.8 Å from the guest)."}, "B": {"energy, eV": 2.28, "form": "The guest is on a site of C, 0.17 Å from its centre. Empty or shared sites: C (2.8 Å from the guest), C (2.8 Å from the guest). An atom of C (3.3 Å from the guest) lies off the sites, 1.52 Å from an atom of C."}}, "hops": [{"from": "A", "to": "B", "in which": "an atom of C moves 1.68 Å", "top, eV": 2.57}, {"from": "B", "to": "A", "in which": "an atom of C moves 1.68 Å", "top, eV": 2.57}, {"from": "A", "to": "A", "in which": "an atom of C moves 2.91 Å", "top, eV": 2.78}, {"from": "A", "to": "A", "in which": "the guest moves 2.78 Å", "top, eV": 2.41}]}, "run_times": ["r²SCAN relaxation of the perfect supercell, in our DFT code (128 atoms): 54 s on 16 vCPUs (AMD EPYC).", "r²SCAN single points at the full cutoff, on the fine mesh with a search for lower electronic states, and on the coarse mesh, in our DFT code, 2 runs (127 to 128 atoms): 450 to 509 s each on 16 vCPUs (AMD EPYC).", "single points in PBEsol, RPBE, optB86b-vdW, in our DFT code, 2 runs (127 to 128 atoms): 96 to 125 s each on 8 vCPUs (AMD EPYC).", "relaxations of a reference crystal or molecule in each functional, in our DFT code, 8 runs (1 to 8 atoms): 5 to 20 s each on 8 vCPUs (AMD EPYC).", "a search for forms and paths with the learned potential PET-OMat-S 1.0, which only proposes structures (127 atoms): 769 s on 8 vCPUs (Intel Xeon).", "a stretch of the search for the lowest path, which is many r²SCAN relaxations and elastic bands, in our DFT code (127 atoms): 138 s on one H100.", "r²SCAN single points at the full cutoff, on the fine mesh with a search for lower electronic states, and on the coarse mesh, in our DFT code, 9 runs (127 to 128 atoms): 29 to 62 s each on one H100.", "single points in PBEsol, RPBE, optB86b-vdW, in our DFT code, 2 runs (127 to 128 atoms): 10 to 81 s each on one H100.", "a search for single sites' forms with the learned potential PET-OMat-S 1.0, which only proposes structures, 2 runs (127 to 128 atoms): 50 to 516 s each on 4 vCPUs (AMD EPYC, Intel Xeon).", "r²SCAN relaxations of one site, in our DFT code, 2 runs (127 to 128 atoms): 56 to 85 s each on 8 vCPUs (AMD EPYC, AMD EPYC 9755)."]}